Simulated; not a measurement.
{"formula": "La2RhS", "space_group": "Cmcm", "property": "plasma frequency and Fermi velocity", "method": {"name": "r²SCAN+rVV10", "program": "The DFT code and BoltzTraP2 26.3.1", "known_error": "In our tests on 28 metals, its plasma frequencies missed the measured ones by 13% in the median and were mostly too high, most of all in the magnets Fe and FeSn, at 1.7 and 2.6 times the measured."}, "notes": ["BoltzTraP2 interpolated the bands from 1296 irreducible k-points. The sums over the Fermi surface are at 300 K, without spin–orbit coupling. The plasma frequency is Drude's, unscreened. All electrons are taken to have one mean free path λ, which isn't calculated. Correlations that make electrons heavier are left out."], "structure": {"cell": {"a": 4.016, "b": 23.484, "c": 4.184}, "sites": [["La", "4c", 0, 0.0633, 0.25], ["La", "4c", 0, 0.3166, 0.25], ["Rh", "4c", 0, 0.4544, 0.25], ["S", "4c", 0, 0.1895, 0.25]], "relaxed_in": "r²SCAN+rVV10", "starting_structure": "a calculated one from the Alexandria database"}, "values": {"plasma_frequency_eV": 3.53, "rms_fermi_velocity_1e5_m_per_s": 4.55, "resistivity_times_mean_free_path_1e-16_ohm_m2": 19.5, "lowest_plasma_frequency_eV": 1.21, "highest_plasma_frequency_eV": 4.35, "resistivity_times_mean_free_path_along_best_axis_1e-16_ohm_m2": 13.4, "resistivity_times_mean_free_path_along_worst_axis_1e-16_ohm_m2": 106}, "ground_state": {"method": "r²SCAN+rVV10", "program": "dft", "energy_above_hull_meV_per_atom": 64, "magnetic_order": "none"}, "notes_on_the_results": {"notes": ["The plasma frequency is 4.35 eV along c, 4.13 along a and 1.21 along b, with a root mean square of 3.53. On their own k-mesh, these sums have 0.57 states per eV and atom at the Fermi level.", "The resistivity times λ is 13.4 × 10⁻¹⁶ Ω m² along c, 14.5 along a and 106 along b, with a harmonic mean of 19.5."]}, "run_times": {"this_property": ["r²SCAN+rVV10 single point with band energies, 7 runs (8 atoms, 240 k-points): from 12 s (bands at 96 k-points) to 33 s (bands at 1,296 k-points) on 16 vCPUs (AMD EPYC), summing to 2.4 min.", "BoltzTraP2, band interpolation and Boltzmann transport, 4 runs (8 atoms, 5 bands): from 5 s (96 irreducible k-points) to 19 s (1,296 irreducible k-points) on 4 vCPUs (Intel Xeon), summing to 37 s.", "Together these used 41 vCPU-minutes."]}}